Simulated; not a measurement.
{"formula": "C11H13BrO3", "space_group": "C2", "property": "Bader charges", "method": {"name": "r²SCAN+rVV10, with Bader's analysis of the density", "program": "our DFT code", "known_error": "In our tests on over 100 crystals, our DFT code's and VASP's mean charges of an element differed by 0.01 e in the median, and by about 0.3 e at most, in perchlorates, where our DFT code's match a calculation with all the electrons."}, "notes": ["Sites are numbered by element in the order of the structure's list, and are given only where an element's atoms differ by 0.05 e or more.", "A Bader charge is not an oxidation state: in a salt it's usually smaller, and in an alloy it also counts how the atoms share the space.", "Our own script averages the atoms' charges, and gives any maximum of the density on a bond between two like atoms of a non-metal or metalloid to those atoms.", "The remaining notes are on the crystal's structure and ground state.", "In a crystal of molecules, the gap in r²SCAN+rVV10 was typically 35 to 45% narrower than by G₀W₀ in our tests."], "structure": {"cell": {"a": 18.807, "b": 5.627, "c": 12.16, "beta": 122.1}, "sites": [["C", "4c", 0.064, 0.0006, 0.4136], ["C", "4c", 0.0796, 0.3658, 0.17], ["C", "4c", 0.0928, 0.7435, 0.4287], ["C", "4c", 0.1032, 0.67, 0.3189], ["C", "4c", 0.1227, 0.612, 0.811], ["C", "4c", 0.1341, 0.5723, 0.7087], ["C", "4c", 0.1479, 0.8282, 0.8757], ["C", "4c", 0.1711, 0.7442, 0.6722], ["C", "4c", 0.1784, 0.7031, 0.5558], ["C", "4c", 0.1867, 0, 0.8438], ["C", "4c", 0.1983, 0.9563, 0.7417], ["H", "4c", 0.0039, 0.0266, 0.3227], ["H", "4c", 0.0381, 0.213, 0.1304], ["H", "4c", 0.0475, 0.6229, 0.4296], ["H", "4c", 0.0665, 0.4951, 0.095], ["H", "4c", 0.0565, 0.0498, 0.4936], ["H", "4c", 0.0932, 0.4789, 0.8381], ["H", "4c", 0.11, 0.1206, 0.4153], ["H", "4c", 0.1143, 0.4049, 0.6566], ["H", "4c", 0.1449, 0.3094, 0.2177], ["H", "4c", 0.2073, 0.1657, 0.8969], ["H", "4c", 0.2234, 0.8303, 0.5577], ["H", "4c", 0.2285, 0.0905, 0.716], ["H", "4c", 0.2599, 0.4373, 0.6167], ["O", "4c", 0.0644, 0.4669, 0.2645], ["O", "4c", 0.1436, 0.78, 0.2836], ["O", "4c", 0.2016, 0.4665, 0.5487], ["Br", "4c", 0.1281, 0.8903, 0.0112]], "relaxed_in": "r²SCAN+rVV10", "starting_structure": "a measured one from the Crystallography Open Database"}, "values": {"mean_charges_e": {"C": 0.22, "H": 0.1, "O": -1.2, "Br": -0.09}, "charges_of_unlike_sites_e": {"C1": -0.02, "C2": 0.41, "C3": 0.05, "C4": 1.63, "C5": 0.01, "C6": -0.04, "C7": -0.14, "C8": -0.02, "C9": 0.55, "C10": 0.0, "C11": -0.04, "H1": 0.02, "H2": 0.06, "H3": 0.04, "H4": 0.07, "H5": 0.01, "H6": 0.08, "H7": 0.06, "H8": 0.07, "H9": 0.06, "H10": 0.08, "H11": 0.04, "H12": 0.08, "H13": 0.62, "O1": -1.15, "O2": -1.26, "O3": -1.18}, "mean_basin_volumes_Å3": {"C": 9.3, "H": 6.3, "O": 15.7, "Br": 38.4}}, "ground_state": {"method": "r²SCAN+rVV10", "program": "our DFT code", "energy_above_hull_meV_per_atom": 188, "magnetic_order": "none"}, "notes_on_the_results": {"notes": ["The remaining notes are on the crystal's structure and ground state.", "Its volume ends 8% smaller than in the measured structure from which it began. The calculation leaves out thermal and zero-point expansion."]}, "run_times": {"this_property": ["Our DFT code, r²SCAN+rVV10 single point with Bader charges (56 atoms, 81 k-points): 35 s on 16 vCPUs (AMD EPYC)."]}}